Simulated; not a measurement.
{"formula": "Fe3Pt3Cu2", "space_group": "Immm", "property": "magnetic ground state among collinear orders", "method": {"name": "r²SCAN", "program": "dft", "known_error": "On metals of V to Ni other than oxides and halides in our tests, it told rightly whether a magnet has a net moment or is an antiferromagnet in 82 of 96, made strong magnets' net moments 14% too large on average, and gave moments to 13 of 22 that have no magnetic order. Its competing phases and elements may have used any of our builds. Put on one zero, their energies agreed within 0.13 meV per atom in nine of ten, but about one magnetic run in fifty ended in another state."}, "notes": ["The moments are spins alone, and a site's is that within a sphere whose radius is about 0.4 of its atom's shortest bond.", "A label such as Fe1 counts that element's sites, in the structure's order.", "The values with spin–orbit coupling rest on a further run, with no atom moved and the spins started along c. All the others leave it out.", "Moments that are too large can reverse the polarisation's sign, as they do in iron.", "r²SCAN puts the magnetic metals Cr, Fe and Co too low in energy beside many of their compounds, so one that has been made can seem unstable, most of all where that element is among its competing phases.", "In our tests r²SCAN made most magnetic metals' net moments too large, a few by over half. A weak moment can be several times too large, and even a large one may not be real."], "caution": "Some of these results are doubtful; see the notes after them.", "structure": {"cell": {"a": 3.708, "b": 3.793, "c": 15.189}, "sites": [["Fe", "2a", 0, 0, 0], ["Fe", "4j", 0.5, 0, 0.3713], ["Pt", "2c", 0.5, 0.5, 0], ["Pt", "4j", 0.5, 0, 0.1288], ["Cu", "4i", 0, 0, 0.2506]], "relaxed_in": "r²SCAN", "starting_structure": "a calculated one from the Alexandria database"}, "values": {"magnetic_order": "ferromagnetic", "kind_of_order_is_decided_in_this_method": true, "net_moment_μB_per_formula_unit": 10.38, "magnetisation_T": 1.13, "site_moments_μB": {"Fe1": 3.17, "Fe2": 3.28, "Pt1": 0.38, "Pt2": 0.31, "Cu": 0.04}, "spin_polarisation_at_fermi_level_percent": -29, "with_spin_orbit": {"sizes_of_spin_moments_μB": {"Fe": {"from": 3.17, "to": 3.27}, "Pt": 0.33}, "net_spin_moment_μB_per_formula_unit": 10.38}, "without_it_on_the_same_k_points": {"sizes_of_spin_moments_μB": {"Fe": {"from": 3.18, "to": 3.28}, "Pt": 0.34}, "net_spin_moment_μB_per_formula_unit": 10.43}, "list_of_orders": [{"order": "parallel spins", "energy_meV_per_magnetic_atom": 0}, {"order": "spins opposed in all of the Fe1–Fe2 pairs at 2.72 Å, all of the Fe1–Fe1 pairs at 3.70 Å, half of the Fe2–Fe2 pairs at 4.54 Å and half of the Fe1–Fe2 pairs at 5.94 Å", "energy_meV_per_magnetic_atom": 40}, {"order": "spins opposed in half of the Fe1–Fe2 pairs at 2.72 Å, none of the Fe1–Fe1 pairs at 3.70 Å, half of the Fe2–Fe2 pairs at 4.54 Å and all of the Fe1–Fe2 pairs at 5.94 Å", "energy_meV_per_magnetic_atom": 43}]}, "ground_state": {"method": "r²SCAN", "program": "dft", "energy_above_hull_meV_per_atom": 51}, "notes_on_the_results": {"notes": ["By their coarse meshes of k-points, the list's energies can be several meV off.", "The polarisation is averaged over about 0.1 eV, and is negative since it favours the minority spin.", "This is the lowest state found from 13 collinear starts. The list's distances and energies, per Fe, are from rougher runs with fewer k-points, on the structure relaxed from parallel spins. With the two compared states relaxed and with the full k-points, the best other state lies 14.4 meV per Fe higher. The list leaves out further states, from +52 up.", "The best other state, which lay at +40 meV per Fe in the rougher runs, has relaxed into a structure that differs from the ground state's by a strain of up to 3.7% and shifts of up to 0.04 Å. A start with parallel spins that is relaxed from there reaches no clearly lower form."]}}